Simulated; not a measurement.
{"formula": "Ni15Zn4Ga", "space_group": "P4/mmm", "property": "electric field gradients and quadrupole couplings", "method": {"name": "r²SCAN", "program": "our DFT code", "known_error": "In our tests on 74 crystals, none a known magnet or with a U, 83 quadrupole couplings lay typically 10% from the measured ones, but small ones can be far off, and in four salts with nearly degenerate d orbitals Fe's Mössbauer splittings were mostly 1.6 to 3 times too large."}, "notes": ["The gradients are for atoms at rest. Vzz is the tensor's principal value of largest size. A coupling is the size of eQVzz/h, for the isotope's tabulated quadrupole moment Q (Stone, IAEA, INDC(NDS)-0833, 2021). A site's number counts its element's sites in the structure's order.", "The gradients are those of the magnetic state, whose order, uneven filling of the orbitals or slight distortion can give a site a gradient or an asymmetry that the structure's symmetry forbids. Where it makes a site's atoms differ, the largest is given. An NQR line leaves out the hyperfine field of that order, which would split it.", "The remaining notes are on the crystal's structure and ground state.", "r²SCAN can give a metal moments that are too large, or that the real one lacks, and can choose the wrong order."], "caution": "Some of these results are doubtful; see the notes after them.", "structure": {"cell": {"a": 3.536, "c": 17.647}, "sites": [["Ni", "1a", 0, 0, 0], ["Ni", "2e", 0, 0.5, 0.5], ["Ni", "2g", 0, 0, 0.2001], ["Ni", "2g", 0, 0, 0.4001], ["Ni", "4i", 0, 0.5, 0.1], ["Ni", "4i", 0, 0.5, 0.3002], ["Zn", "2h", 0.5, 0.5, 0.2004], ["Zn", "2h", 0.5, 0.5, 0.4001], ["Ga", "1c", 0.5, 0.5, 0]], "relaxed_in": "r²SCAN", "starting_structure": "a calculated one from the Alexandria database"}, "values": {"sites": {"Ni1": {"Vzz_1e21_V_per_m2": -1.69, "asymmetry": 0.0, "isotope": "61Ni", "quadrupole_coupling_size_MHz": 6.64, "highest_NQR_line_MHz": 3.32}, "Ni2": {"Vzz_1e21_V_per_m2": -0.53, "asymmetry": 0.06, "isotope": "61Ni", "quadrupole_coupling_size_MHz": 2.07, "highest_NQR_line_MHz": 1.04}, "Ni3": {"Vzz_1e21_V_per_m2": -0.24, "asymmetry": 0.0, "isotope": "61Ni", "quadrupole_coupling_size_MHz": 0.945, "highest_NQR_line_MHz": 0.472}, "Ni4": {"Vzz_1e21_V_per_m2": -0.57, "asymmetry": 0.0, "isotope": "61Ni", "quadrupole_coupling_size_MHz": 2.25, "highest_NQR_line_MHz": 1.12}, "Ni5": {"Vzz_1e21_V_per_m2": -0.93, "asymmetry": 0.07, "isotope": "61Ni", "quadrupole_coupling_size_MHz": 3.64, "highest_NQR_line_MHz": 1.82}, "Ni6": {"Vzz_1e21_V_per_m2": -0.54, "asymmetry": 0.31, "isotope": "61Ni", "quadrupole_coupling_size_MHz": 2.12, "highest_NQR_line_MHz": 1.08}, "Zn1": {"Vzz_1e21_V_per_m2": 0.14, "asymmetry": 0.0, "isotope": "67Zn", "quadrupole_coupling_size_MHz": 0.409, "highest_NQR_line_MHz": 0.123}, "Zn2": {"Vzz_1e21_V_per_m2": 0.0}, "Ga": {"Vzz_1e21_V_per_m2": -0.34, "asymmetry": 0.0, "Vzz_axis": "along c", "isotope": "69Ga", "quadrupole_coupling_size_MHz": 1.4, "highest_NQR_line_MHz": 0.701}}}, "ground_state": {"method": "r²SCAN", "program": "our DFT code", "energy_above_hull_meV_per_atom": 18, "magnetic_order": "ferromagnetic"}, "notes_on_the_results": {"notes": ["By Löwdin's projections, Ga's p orbital along the axis of Vzz holds 0.94 electrons, and the two across it 0.89 each on average. These counts move charge from anions to cations, so they compare only between sites with like neighbours, and to about 0.03 electron. In our tests an imbalance of under 0.2 electron followed the gradient poorly.", "At Zn2, Vzz is under 0.005 in size, and is counted as zero.", "The gradient at Ni1, Ni2, Ni3, Ni4, Ni5 and Ni6 is less sure than the known error says. In our repeats of gradients over 0.3 × 10²¹ V/m² that passed our other checks, our DFT code's and VASP's sizes differed by over a quarter at 17 of 48 sites of Ni and 12 of 44 of Ir, against 4% of all others.", "At Ni1, Ni2, Ni3, Ni4, Ni5, Ni6 and Zn1, a coarser mesh of k-points may change the gradient by up to a quarter, or by 0.04 × 10²¹ V/m² where it is small."]}, "run_times": {"this_property": ["Our DFT code, r²SCAN single point with electric field gradients, 2 runs (20 atoms, spin-polarised): 69 s (392 k-points) and 2.2 min (900 k-points) on 16 vCPUs (Intel Xeon).", "Our DFT code, r²SCAN single point (20 atoms, 1,014 k-points, spin-polarised): 4.5 min on 16 vCPUs (Intel Xeon).", "Together these used 2.1 vCPU-hours."]}}